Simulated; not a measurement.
{"property": "adsorption energy", "adsorbate": "MoCl5", "adsorbate_name": "molybdenum pentachloride", "adsorbate_formula": "Cl5Mo", "surface": "bare W(110)", "series": ["Adsorption of compounds of Mo on bare W(110), changing the ligands", "Adsorption of the compounds MCl5 on bare W(110), changing the central atom M", "Adsorption of MoCl5 on the close-packed faces of bare metals, changing the metal", "Adsorption of MoCl5 on the metals, nitrides and oxides that meet in selective deposition, changing the surface"], "definition": "The energy of the slab with one adsorbate, less those of the relaxed clean slab and the free adsorbate, so that a negative one means binding. It has no zero-point, thermal or spin–orbit term.", "method": "Plane-wave PAW DFT, with a dipole correction and Gaussian smearing of 0.2 eV, extrapolated to none. r²SCAN+rVV10 relaxed the slabs at a cutoff of 570 eV with a Γ-centred 3×3 mesh. rev-vdW-DF2 and vdW-DF2 each relaxed the lowest structure and its references again, with no search of its own (so a looser form may be lower in it) and with the slab scaled to its own lattice, at 510 eV (570 for vdW-DF2). The free adsorbate is in a box, at Γ with 0.01 eV of smearing. The DFT code's cutoffs are the middle of a smooth edge, and its single points have its search for lower electronic states. Its runs with the adsorbate are spin-polarised, with a free moment.", "slab": "The slab was cut from the bulk crystal, with 4 atomic layers. The lowest 2 are held at the bulk's places. Its cell has 64 W, and one adsorbate on one side, which is 0.88 per nm².", "search": "The learned potential PET-MAD with D3 and another learned potential proposed poses from 208 starts and 68 further moves. DFT took a few steps in 16 trials, and went on to relax 4. The search was for the whole molecule, and didn't look for its reactions, whose products may lie much lower. Starts were put in contact, so a barrier may lie between the gas and a structure here.", "known_errors": "Against 16 measured energies of NH₃ and small organic molecules on Cu, Ag, Au and Pt, r²SCAN+rVV10 failed our check. It missed them by 0.22 eV on average (31% of their mean), always binding too strongly, and changes between like cases by 0.22 eV (42%). The other methods' errors in the energies were 11% in rev-vdW-DF2, 34% in vdW-DF2 and 55% in RPBE (4 cases). None of those adsorbates had Cl or Mo. Against the RPA on its own structures, on Cu, Ru, Mo and TiN, r²SCAN+rVV10 bound molecules more strongly by 0.42 eV on average (44%, in 38 cases), and atoms and radicals by 0.45 eV (12%, in 17). rev-vdW-DF2 did so by 21% and 13%. In 70 random cases, two searches that were at least as thorough as this one differed by over 0.05 eV in five (by up to 1.2 eV, or about 50%), and in a sixth only one of them found a minimum with the molecule whole. So a lower structure is missed in a few per cent or more. In 25 cases, 1.3 to 2 times the area moved the energy by 0.02 eV on average (1%), and 0.19 at most. On ten metallic faces two more held layers moved CO's and O's energies by 0.06 eV on average (2%), and by 0.13 at most.", "adsorption_energy_eV": {"r²SCAN+rVV10": -6.56, "rev-vdW-DF2": -6.02, "vdW-DF2": -4.42}, "agreement": "The 3 functionals agree on the sign. They span 2.14 eV, or 33% of r²SCAN+rVV10's value.", "lower_product_from_another_start": {"about": "So in r²SCAN+rVV10 the whole adsorbate is at best metastable. The barrier to this wasn't calculated and may be high, and other products may lie lower.", "binding": "It is split into Cl2Mo (bonded to the surface's W) and 3 × Cl (bonded to the surface's W). Within the adsorbate 3 Mo–Cl bonds opened.", "energy_from_the_same_zero_eV": {"r²SCAN+rVV10": -9.06, "rev-vdW-DF2": -8.49, "vdW-DF2": -6.6}}, "log10_of_the_desorption_rate_per_s": {"about": "Only an estimate, which takes the binding energy for the barrier. Its prefactor of 1e16 per second is assumed, and could be off by two or three powers of ten. Each 0.1 eV of error in the energy is about another, and r²SCAN+rVV10 mostly binds too strongly, so the true rate is probably higher, and may lie outside the range. A reaction may come first.", "150 °C": {"r²SCAN+rVV10": -62, "range_over_the_functionals": [-62, -37]}, "300 °C": {"r²SCAN+rVV10": -42, "range_over_the_functionals": [-42, -23]}}, "in_r²SCAN+rVV10": {"geometry": {"about": "A bond here is a distance within 0.4 Å of the sum of two covalent radii, or 0.3 Å with H.", "binding": "Its Mo is bonded to 2 W of the surface; 2 of its Cl are each bonded to 1 W of the surface; 2 of its Cl are each bonded to 3 W of the surface.", "bonds_to_the_surface": {"adsorbate Mo (which had bonds to 5 Cl) to surface W": {"ang": [2.63, 2.63], "bond_index_ICOBI": [0.7, 0.7]}, "adsorbate Cl (which had bonds to 1 Mo) to surface W": {"ang": [2.41, 2.41, 2.52, 2.52, 2.69, 2.69, 2.82, 2.83], "bond_index_ICOBI": [0.5, 0.5, 0.3, 0.29, 0.23, 0.23, 0.16, 0.16]}}, "height_of_its_lowest_Cl_over_the_outermost_W_ang": 2.07, "its_most_changed_bonds_free_and_adsorbed_ang": {"Mo–Cl": [[2.222, 2.587], [2.235, 2.583], [2.306, 2.476], [2.307, 2.474]]}, "largest_move_in_the_slab_but_for_H_ang": {"W": 0.14}, "shortest_distance_to_its_periodic_images_ang": 6.33}, "parts_of_the_energy_eV": {"straining_the_slab": 0.39, "straining_the_adsorbate": 2.96, "between_its_periodic_images_without_the_slab": 0.0, "joining_the_two_in_those_shapes": -9.91}, "rVV10's_term_within_the_whole_eV": -0.92, "bader_charges_e": {"net_on_the_adsorbate's_atoms": -1.75, "at_its_closest_bonds_before_and_after": {"adsorbate Mo (which had bonds to 5 Cl)": [2.08, 1.17], "adsorbate Cl (which had bonds to 1 Mo)": [-0.46, -0.56], "surface W": [-0.06, 0.14]}}, "dipole_of_the_free_adsorbate_debye": 0.6, "work_function_clean_and_covered_eV": [4.99, 5.62], "d_band_centre_of_the_clean_site_from_the_fermi_level_eV": {"W": 0.0}, "moments_muB": {"free_adsorbate": 1.0, "clean_slab": 0.0, "slab_with_the_adsorbate": 0.86, "of_which_on_the_adsorbate_by_hirshfeld": 0.92, "largest_on_an_atom_of_the_slab": {"W": -0.07}}, "vibrations": {"about": "Harmonic and unscaled. The slab is fixed but for atoms bonded to the adsorbate (unless 6.5 or more times as heavy as their partner), so some modes are partly the slab's. The zero-point change is with all of it fixed. The adsorbed list has only modes with over 12% of their kinetic energy on the adsorbate. Modes against the surface are rough, and those under 100 cm⁻¹ aren't listed.", "free_per_cm": [442, 415, 394, 383, 321, 184, 177, 175, 147, 123], "adsorbed_per_cm": [331, 303, 298, 264, 260, 247, 234, 189, 183, 156, 151, 148, 144, 135, 133, 130, 129, 122, 118, 117, 117, 116, 104], "change_of_zero_point_energy_on_adsorption_eV": 0.01}, "structure": {"about": "In Å, from the slab's nearest atom, with z along the outward normal.", "cell_ang": [[10.951, 0.0, 0.0], [-3.65, 10.325, 0.0], [0.0, 0.0, 28.0]], "adsorbate": ["Mo 0.48 2.59 2.07", "Cl 0.49 2.59 4.46", "Cl -0.12 0.21 2.40", "Cl 1.08 4.97 2.40", "Cl 2.91 1.72 1.95", "Cl -1.95 3.46 1.95"], "nearest_atoms_of_the_slab": ["W 0.00 0.00 0.00", "W 0.96 5.17 0.00", "W 1.87 2.61 -0.16", "W -0.91 2.56 -0.16", "W -1.86 5.18 -0.11", "W 2.82 -0.01 -0.11", "W 4.63 2.59 -0.12", "W -3.67 2.58 -0.12", "W -2.73 -0.01 -0.17", "W 3.69 5.18 -0.17", "W -4.57 5.17 -0.14", "W 5.53 0.00 -0.14"]}}, "as_the_other_functionals_relaxed_it": {"rev-vdW-DF2": {"lattice_longer_by_percent": 0.3, "bond_from_its_Mo_to_W_ang": 2.6}, "vdW-DF2": {"lattice_longer_by_percent": 2.7, "binding": "Its Mo is bonded to 2 W of the surface; 2 of its Cl are each bonded to 1 W of the surface; 2 of its Cl are each bonded to 2 W of the surface.", "bond_from_its_Mo_to_W_ang": 2.69}}, "orbital_levels_from_the_vacuum_eV": {"about": "An empty level within 1.2 eV of the vacuum is left out.", "r²SCAN+rVV10": {"free_adsorbate": {"highest_filled": -6.44, "lowest_empty": -5.95}}}, "runs_below": "They are those on the slab with its adsorbate, and any that ran out of memory. The references' had like inputs, and are left out with their warnings. The first steps were stopped after six on purpose, which the DFT code can call a failure.", "run_times": ["relaxations with a learned potential, and not DFT, 2 runs (70 atoms): 1 to 38 s each on one shared H100.", "anneals by molecular dynamics, and relaxations with a learned potential, and not DFT (70 atoms): 53 s on one shared H100.", "search for poses with the learned potential PET-MAD-S 1.6.0 and D3 (70 atoms): 769 s on 16 vCPUs (AMD EPYC).", "r²SCAN+rVV10 first steps from several poses in the DFT code, 5 runs (70 atoms): 555 to 1,487 s each on 16 vCPUs (AMD EPYC).", "r²SCAN+rVV10 relaxation, 3 runs (70 atoms): 412 to 825 s each on 16 vCPUs (AMD EPYC).", "run in the DFT code that needed more memory, 2 runs: 748 to 1,062 s each on 16 vCPUs (AMD EPYC).", "r²SCAN+rVV10 forces at displaced structures, for vibrations, in the DFT code (70 atoms): 7,383 s on 32 vCPUs (AMD EPYC).", "r²SCAN+rVV10 single point (70 atoms): 563 s on 32 vCPUs (AMD EPYC).", "r²SCAN+rVV10 single point (70 atoms): 528 s on 8 vCPUs (AMD EPYC).", "run in the DFT code that needed more memory: 329 s on 8 vCPUs (AMD EPYC).", "rev-vdW-DF2 relaxation (70 atoms): 345 s on 16 vCPUs (AMD EPYC).", "rev-vdW-DF2 single point, 2 runs (70 atoms): 104 to 124 s each on 8 vCPUs (AMD EPYC).", "vdW-DF2 relaxation (70 atoms): 3,456 s on 16 vCPUs (AMD EPYC).", "vdW-DF2 single point, 2 runs (70 atoms): 174 to 447 s each on 16 vCPUs (AMD EPYC, Intel Xeon).", "rev-vdW-DF2 relaxation (70 atoms): 265 s on 8 vCPUs (AMD EPYC).", "vdW-DF2 relaxation (70 atoms): 350 s on 8 vCPUs (AMD EPYC)."]}